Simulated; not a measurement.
{"formula": "AuSn2Bi", "space_group": "R3m", "property": "band gap", "method": {"name": "HSE06, without phonons or spin–orbit coupling", "program": "dft", "known_error": "In our tests HSE06 closed several narrow gaps, of up to 0.3 eV, and an optical one of 0.75 eV. A zero can also be false where the real crystal has a lower symmetry."}, "values": {"band_gap_eV": 0.0, "band_gap_with_spin_orbit_eV": null}, "structure": {"cell": {"a": 4.28, "c": 20.334}, "sites": [["Au", "3a", 0, 0, 0], ["Sn", "3a", 0, 0, 0.3992], ["Sn", "3a", 0, 0, 0.5976], ["Bi", "3a", 0, 0, 0.8348]], "relaxed_in": "r²SCAN+rVV10", "starting_structure": "a calculated one from the Alexandria database"}, "ground_state": {"method": "r²SCAN+rVV10", "program": "dft", "energy_above_hull_meV_per_atom": 103, "band_gap_eV": 0.0, "band_gap_with_spin_orbit_eV": 0.0, "magnetic_order": "none"}, "notes_on_the_results": {"notes": ["HSE06 with spin–orbit coupling wasn't run, since so plain a metal would have no gap with it either."]}, "run_times": {"this_property": ["HSE06 single point with band energies (4 atoms, 196 k-points, bands at 7 k-points): 69 s on 16 vCPUs (Intel Xeon)."]}}